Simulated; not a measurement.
{"formula": "BaSr2O", "space_group": "Fd-3m", "property": "magnetic moments under pressure", "method": {"name": "r²SCAN+rVV10, from cells of slightly less and more volume with the shape and atoms relaxed, at 0 K", "program": "dft", "known_error": "In our tests of r²SCAN on three strongly magnetic metals, the net moment's fall with pressure was within 12% of the measured one in two of them, but three times too small in YFe₂, and in 29 crystals whose d ln m/d ln V was 1 or more, another meta-GGA found no magnetic order in half, and typically differed by a factor of two in the rest."}, "notes": ["The remaining notes are on the crystal's structure and ground state.", "r²SCAN+rVV10 can give a metal moments that are too large, or that the real one lacks, and can choose the wrong order."], "caution": "Some of these results are doubtful; see the notes after them.", "structure": {"origin_choice": 2, "cell": {"a": 11.108}, "sites": [["Ba", "8a", 0.125, 0.125, 0.125], ["Sr", "16d", 0.5, 0.5, 0.5], ["O", "8b", 0.375, 0.375, 0.375]], "relaxed_in": "r²SCAN+rVV10", "starting_structure": "a calculated one from the Alexandria database"}, "values": {"log_moment_slope_with_log_volume": -0.22, "hydrostatic_bulk_modulus_GPa": 25.7}, "ground_state": {"method": "r²SCAN+rVV10", "program": "dft", "energy_above_hull_meV_per_atom": 159, "magnetic_order": "antiferromagnetic"}, "notes_on_the_results": {"notes": ["With 2% less and more volume (steps of 0.02 in ln V), and the shape and atoms relaxed, in the same magnetic order, the pressure changes by +0.53 and −0.50 GPa, which is a bulk modulus of 25.7 GPa.", "The integral of the spin density's size, which is 0.40 μB per atom, changes by +0.42% when squeezed and by −0.48% when stretched, so d ln m/d ln V is −0.22.", "Its elastic constants didn't settle whether the structure is mechanically stable, and these results are for it with its symmetry kept.", "The remaining notes are on the crystal's structure and ground state.", "In its magnetic order, a distortion strains the crystal by up to 1.6% and shifts atoms by up to 0.06 Å, which is averaged out in the structure that is given."]}, "run_times": {"this_property": ["r²SCAN+rVV10 relaxation in a fixed cell, 6 runs (16 atoms, 150 k-points, spin-polarised): from 26 s (1 step) to 69 s (4 steps) on 16 vCPUs (AMD EPYC), summing to 4.8 min."]}}